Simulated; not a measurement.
{"formula": "BaRu2O6", "space_group": "P-31m", "property": "thermal expansion", "method": {"name": "the quasi-harmonic approximation to first order (Grüneisen's relation), by finite displacements in r²SCAN", "program": "The DFT code for the forces and stresses, with our own scripts for the phonons and their sums", "known_error": "In our test of r²SCAN on 31 insulators without moments, mostly simple and all bonded in three dimensions, the mean coefficient near 300 K was typically 9% from the measured one, and nine in ten were within 20%, while the seven whose axes were compared, all uniaxial, were typically 1 × 10⁻⁶/K off along an axis and 4 at worst, which a crystal that expands more may exceed."}, "notes": ["The phonons are frozen waves at 2 special wavevectors, in supercells of up to 36 atoms, with the crystal pulled and pushed by up to 0.8%.", "The modes and the stiffness are kept as at 0 K, so above 300 K a real crystal's coefficient usually rises further than these do.", "The full quasi-harmonic approximation, which lets the crystal soften as it swells and here, as a simplification, takes each frequency as a straight line in the strain, tends to overshoot in insulators.", "The listed modes are at the volume of 0 K, and their Grüneisen parameters are for pressure from all sides. A single mode's is less sure than a group's, above all at a low frequency.", "Left out are defects, melting and other changes of phase, and any anharmonicity beyond the modes' shift with strain.", "The spins are held in their order of 0 K at every temperature, so the change of volume as that order is lost, as in Invar, is left out too, as is their heat capacity.", "Heat's excitation of an ion's low-lying d or f levels isn't calculated, so where such levels are unequally filled the axes can be far off.", "A mean coefficient is over the directions, and at one temperature unless a range is named. The bulk moduli are Reuss's bound. Those at 0 and 300 K are the static lattice's at those temperatures' volumes, so they have only the softening that comes from swelling. The modes are grouped by frequency, and their Grüneisen parameters are weighted by heat capacity. Those, the thermal pressures and any compliances are at the volume of 0 K with zero-point motion, and the mean coefficient is the thermal pressure over three times the modulus there.", "Wavevectors q are in the reciprocal axes of the conventional cell.", "The remaining notes are on the crystal's structure and ground state.", "r²SCAN can choose the wrong magnetic order, or give one to a crystal that really has none."], "caution": "The crystal's structure or ground state is in some doubt; see the notes after the results.", "structure": {"cell": {"a": 5.248, "c": 5.636}, "sites": [["Ba", "1a", 0, 0, 0], ["Ru", "2d", "1/3", "2/3", 0.5], ["O", "6k", 0.385, 0, 0.3123]], "relaxed_in": "r²SCAN", "starting_structure": "a calculated one from the Open Quantum Materials Database"}, "values": {"mean_linear_expansion_at_300_K_1e-6_per_K": 4.1, "expansion_by_axis_at_300_K_1e-6_per_K": {"a": 0.5, "b": 0.5, "c": 11.4}, "thermal_pressure_by_axis_at_300_K_MPa_per_K": {"a": 0.83, "b": 0.83, "c": 1.2}, "compliances_at_0_K_per_TPa": {"S11 + S12": 4.09, "S13": -2.36, "S33": 12.5}, "mean_linear_expansion_by_temperature_1e-6_per_K": {"100 K": 1.6, "200 K": 3.1, "300 K": 4.1, "400 K": 4.7, "500 K": 5.0, "700 K": 5.4, "1000 K": 5.6, "1300 K": 5.6}, "mean_linear_expansion_from_300_to_1000_K_1e-6_per_K": 5.2, "fully_quasi_harmonic_expansion_at_300_K_1e-6_per_K": 4.2, "mean_gruneisen_parameter_at_300_K": 0.52, "mean_frequency_by_third_of_the_modes_cm-1": {"lowest": 125, "middle": 352, "highest": 571}, "gruneisen_parameter_by_third_of_the_modes": {"lowest": 0.4, "middle": 0.5, "highest": 0.8}, "part_of_mean_expansion_by_third_of_the_modes_1e-6_per_K": {"lowest": 1.4, "middle": 1.2, "highest": 1.5}, "thermal_pressure_at_300_K_MPa_per_K": 1.1, "zero_point_swelling_percent_of_volume": 0.49, "volume_at_300_K_Å3_per_atom": 15.04, "density_at_300_K_g_per_cm3": 5.34, "static_bulk_modulus_GPa": 90, "bulk_modulus_at_0_K_GPa": 89, "bulk_modulus_at_300_K_GPa": 88, "heat_capacity_at_constant_pressure_at_300_K_J_per_K_mol_atoms": 19.2, "specific_heat_at_300_K_J_per_g_K": 0.397, "calculated_wavevectors": [{"at": "q = (0, 0, 1/4)", "percent_of_zone": 25.0, "modes_as_cm-1_and_gruneisen_parameter": [[35, 3.2], [35, 3.2], [60, 1.1], [86, 3.4], [86, 3.4], [147, -0.1], [178, 0.24], [202, -0.85], [202, -0.85], [239, 0.49], [306, -0.09], [307, -0.05], [307, -0.05], [340, 0.42], [340, 0.42], [463, 1.15], [463, 1.15], [479, 1.12], [497, 1.02], [497, 1.02], [534, 0.73], [534, 0.73], [567, 0.8], [567, 0.8], [625, 0.64], [643, 0.59], [648, 0.63]]}, {"at": "q = (1/2, 0, 1/4)", "percent_of_zone": 75.0, "modes_as_cm-1_and_gruneisen_parameter": [[50, -3.7], [68, 1.7], [72, -0.7], [98, 2.8], [117, -0.7], [118, 1.8], [206, -0.33], [210, 0.11], [213, -0.14], [246, 0.65], [253, 0.3], [267, -0.06], [272, 0.52], [331, 0.15], [336, -0.14], [433, 1.14], [501, 0.79], [508, 0.9], [518, 0.89], [521, 0.89], [525, 0.83], [530, 0.82], [578, 0.76], [578, 0.72], [608, 0.75], [631, 0.58], [646, 0.58]]}]}, "ground_state": {"method": "r²SCAN", "program": "dft", "energy_above_hull_meV_per_atom": 0, "magnetic_order": "antiferromagnetic"}, "notes_on_the_results": {"notes": ["As a check, a set that samples the zone more coarsely (one special wavevector, in a supercell of 36 atoms) gives a mean coefficient of 3.9 × 10⁻⁶/K and a mean Grüneisen parameter of 0.49, both at 300 K. Along an axis the two sets' coefficients differ by up to 2.1 × 10⁻⁶/K. Both sets were chosen by the learned potential PET-OMat, which gives 10.1 × 10⁻⁶/K for the mean coefficient at 300 K, on a structure that the potential relaxed and DFT didn't.", "In the coarser set of wavevectors, the Grüneisen parameters of the groups of modes differ by up to 0.07, and their mean frequencies by up to 2%.", "Modes with a negative Grüneisen parameter, which stiffen as the crystal swells, take 1.8 × 10⁻⁶/K from the mean coefficient, which is 30% of what the rest adds. In the coarser set that share is 18%. They lie at 93 cm⁻¹ on average, with 42% of their kinetic energy on O.", "In DFT the crystal has no imaginary mode at the wavevectors that were calculated for these numbers, near the volume that zero-point motion gives it. It is stable throughout the zone in the learned potential PET-OMat, on a structure that the potential relaxed and DFT didn't.", "A separate calculation of its harmonic spectrum, by frozen waves, found no imaginary mode at its own wavevectors.", "The remaining notes are on the crystal's structure and ground state.", "Without a U, the gap in r²SCAN of a compound with moments on an open d shell can be several times too narrow.", "The ground state leaves out spin–orbit coupling, which is strong on Ru, and can change or remove the moments, and with them the order and any gap."]}, "run_times": {"this_property": ["The learned potential PET-OMat, relaxation, and quasi-harmonic phonons in supercells (9-atom unit cell): 2.3 min on 4 vCPUs (AMD EPYC).", "r²SCAN single point, 14 runs (9 atoms, 8×8×8 k-mesh, spin-polarised): 25 to 49 s each on 4 vCPUs (AMD EPYC), summing to 7.0 min.", "r²SCAN single point, 76 runs (36 atoms, spin-polarised): from 71 s (96 k-points) to 3.6 min (120 k-points) on 16 vCPUs, summing to 2.5 h.", "Together these used 40 vCPU-hours."]}}